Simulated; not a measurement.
{"formula": "Cu2AgSn", "space_group": "Fm-3m", "property": "Bader charges", "method": {"name": "r²SCAN, with Bader's analysis of the density", "program": "our DFT code", "known_error": "In our tests on over 100 crystals, our DFT code's and VASP's mean charges of an element differed by 0.01 e in the median, and by about 0.3 e at most, in perchlorates, where our DFT code's match a calculation with all the electrons."}, "notes": ["A Bader charge is not an oxidation state: in a salt it's usually smaller, and in an alloy it also counts how the atoms share the space.", "Our own script averages the atoms' charges, and gives any maximum of the density on a bond between two like atoms of a non-metal or metalloid to those atoms.", "Electrons between the atoms, as in an electride, count as an atom's unless the density has a maximum there.", "The values leave out spin–orbit coupling.", "The remaining notes are on the crystal's structure and ground state.", "r²SCAN puts grey tin, the reference for Sn, about 0.1 eV per atom too far below white tin, the metal (against the real difference in Mehl et al., arXiv:2010.07168). So a metal's formation energy can be about 0.1 eV too high for each Sn atom, as our fit to measured intermetallics also finds, with a wide scatter. That changes its energy above the hull only where elemental Sn is a competing phase."], "values": {"mean_charges_e": {"Cu": 0.0, "Ag": -0.14, "Sn": 0.15}, "mean_basin_volumes_Å3": {"Cu": 13.1, "Ag": 16.9, "Sn": 19.4}}, "structure": {"cell": {"a": 6.301}, "sites": [["Cu", "8c", 0.25, 0.25, 0.25], ["Ag", "4a", 0, 0, 0], ["Sn", "4b", 0.5, 0.5, 0.5]], "relaxed_in": "r²SCAN", "starting_structure": "a calculated one from the Alexandria database"}, "ground_state": {"method": "r²SCAN", "program": "our DFT code", "energy_above_hull_meV_per_atom": 100, "magnetic_order": "none"}, "run_times": {"this_property": ["Our DFT code, r²SCAN single point with Bader charges (4 atoms, 15×15×15 k-mesh): 9 s on 4 vCPUs (Intel Xeon)."]}}